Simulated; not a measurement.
{"material": "amorphous SiO₂/largely crystalline HfO₂ with an oxide layer of 75% Ta and 25% Ga", "family": "dipole layers between amorphous silica and largely crystalline hafnia", "design": {"dopant": "Ga", "codopant": "Ta", "share": 75}, "added_cations_1e14_per_cm2": {"Ga": 1.81, "Ta": 5.44}, "method": "Learned potentials made this structure. NEP89 quenched the two films, and PET-MAD relaxed them, and then, with every mass set to 25 u, melted the middle of the stack at 5000 K, held it at 3200 K for 4.5 ps, cooled it to 1400 K in 9 ps and then to 100 K, and relaxed it. r²SCAN at 500 eV (PAW, Γ point, dipole correction) then relaxed it for up to 12 steps, towards 0.12 eV/Å. Atoms tagged 0 stayed where the potentials put them, and those tagged 2 moved as one body. The undoped stacks' and crystalline oxides' values were calculated beforehand in the DFT code, with the same PAW files. A threshold shift is the vacuum step of a blank, which is the same stack with a layer of HfO₂, less this stack's.", "check_against_measurements": "This method missed its check: for six elements, differences between mean shifts were 0.32 V off, where 0.25 was allowed and predicting no change gives 0.44. That supports a large change's direction, and not its size. The other quantities are unchecked. No measured shift was compared for Ga.", "limits": "There is no silicon channel, gate metal or fixed charge, and the layer was put at the interface by hand. The potentials have no explicit long-range electrostatics. PET-MAD's energies favour large dipoles more than r²SCAN's do, so it probably exaggerates differences between layers. The slab's free faces can set its gap. The melt's height is fixed by an assumed volume for each oxide, which the added thickness mostly repeats.", "note": "This is one small glass. Its step scatters from glass to glass by 0.6 to 1.2 V, depending on the layer, so only the mean of many is a prediction. A state's shares are as the DFT code divides it among the atoms, and another division would give other shares.", "zero_of_the_shifts": "The blank only adds HfO₂ to HfO₂, which should shift nothing, yet its vacuum step lies 0.26 ± 0.05 V from that of the stack with no layer, for an unknown cause. So the zero of these shifts is unsure by about that much, and those from the blank were mostly more negative than the measured ones. This layer's mean shift is negative from the blank and positive from the stack with no layer, so the calculation doesn't show which way it moves a threshold.", "threshold_shift_of_all_cells_V": {"mean": -0.124, "standard_error": 0.075, "cells": 127, "mean_from_the_stack_with_no_layer": 0.145}, "r2SCAN": {"vacuum_step_hafnia_less_silica_eV": -1.787, "slab_gap_eV": 4.281, "highest_filled_state_shares": {"Si": 0.01, "O": 0.95, "Hf": 0.01, "Ta": 0.03, "Ga": 0.0}, "lowest_empty_state_shares": {"Si": 0.0, "O": 0.33, "Hf": 0.07, "Ta": 0.57, "Ga": 0.02}, "threshold_shift_V": 0.52, "largest_force_left_eV_per_angstrom": 0.113, "dopants": {"Ga": {"effective_coordination_number": 4.94, "oxygen_bond_angstrom": 1.917, "share_of_its_oxygens_on_Si": 0.1, "share_of_its_oxygens_on_Hf": 0.5}, "Ta": {"effective_coordination_number": 4.49, "oxygen_bond_angstrom": 1.904, "share_of_its_oxygens_on_Si": 0.27, "share_of_its_oxygens_on_Hf": 0.42}}, "Si_O_Si_bridges": 44, "oxygens_on_one_Si": 8, "O_O_bonds": 0}, "structure_from_the_learned_potentials": {"cell_angstrom": [10.5, 10.5, 30.0], "elements": "Si O Si O O O O O O Si O O Si O O O Si O O O Si O O O Si O O O O O Si O Si Si Si Si Si Si O O O O O Si Si O O O Si O O Si O Si Si O O Si O Si O O O O Si O O O O O Si O O O O Hf O O O O Hf O O Hf O Hf Hf O O O O O Hf O Hf O Hf O Hf Hf Hf O Hf O Hf O Hf O Hf O O Hf O O Hf O Hf O O O O O O Hf Hf Hf Hf O O O O Hf O O O O O O O O O Hf O O O Ta Ga Ta O Ta O O O O O Ta Ta O O O O Ta O O Ga O O O O O", "tags": "11010110011110111000000011111010111100011100100100101001100110111001000112222112122212121111211211121212221122211211221112111221122222221111221211111111111111111111111111", "positions_angstrom": [[0.601, 3.354, 13.895], [7.762, 0.565, 12.752], [9.562, 9.841, 6.746], [9.9, 9.552, 11.582], [8.583, 8.67, 6.138], [1.158, 2.459, 12.639], [3.393, 2.394, 11.124], [3.155, 3.699, 8.301], [9.185, 4.072, 6.042], [3.029, 5.728, 13.238], [1.869, 10.447, 10.309], [1.736, 9.463, 12.712], [7.124, 8.12, 10.022], [2.905, 9.26, 8.034], [3.889, 8.536, 10.302], [5.708, 3.314, 10.088], [2.555, 9.098, 9.604], [1.441, 1.63, 7.737], [7.373, 2.01, 6.221], [2.531, 6.176, 7.751], [7.741, 3.559, 6.672], [5.068, 5.57, 8.031], [2.299, 7.861, 5.811], [6.284, 1.317, 8.492], [0.966, 9.435, 11.27], [1.275, 3.192, 10.056], [8.419, 7.555, 10.808], [5.153, 3.578, 12.619], [6.98, 9.672, 10.521], [8.574, 0.166, 7.763], [7.527, 10.024, 13.982], [7.752, 3.458, 8.328], [4.346, 7.072, 10.847], [6.92, 2.54, 9.358], [4.959, 2.616, 11.373], [7.069, 0.598, 11.302], [7.122, 0.737, 7.236], [2.515, 6.272, 6.134], [0.587, 4.054, 7.757], [3.899, 6.823, 12.393], [5.544, 1.114, 11.525], [3.629, 5.816, 10.085], [2.121, 0.061, 5.833], [1.067, 1.28, 6.168], [0.12, 6.193, 13.817], [4.037, 5.784, 5.657], [10.129, 0.573, 5.834], [1.348, 8.16, 10.274], [3.575, 5.255, 8.586], [0.416, 9.106, 7.258], [3.996, 5.158, 14.443], [7.108, 8.424, 6.837], [10.407, 4.685, 13.307], [5.492, 5.781, 6.471], [1.964, 9.177, 6.708], [5.974, 10.103, 14.434], [5.926, 7.154, 10.547], [1.657, 3.068, 8.473], [7.347, 8.009, 8.397], [2.055, 3.195, 11.485], [10.194, 7.246, 12.698], [6.373, 9.893, 6.678], [1.749, 6.385, 14.053], [2.44, 4.623, 12.193], [9.059, 8.227, 12.126], [0.985, 2.749, 5.459], [1.237, 5.369, 5.586], [7.842, 1.77, 10.456], [6.233, 7.219, 6.205], [6.572, 4.59, 6.145], [0.334, 4.105, 6.156], [9.339, 1.973, 19.253], [0.674, 0.134, 15.281], [2.44, 8.07, 22.721], [0.677, 3.136, 24.536], [4.189, 6.956, 23.007], [5.934, 5.55, 22.522], [2.493, 3.965, 18.557], [4.223, 1.43, 20.82], [7.693, 0.33, 24.472], [6.011, 0.266, 20.372], [4.185, 3.14, 24.534], [0.683, 0.327, 24.478], [4.182, 1.705, 23.009], [0.569, 4.21, 20.264], [0.689, 6.953, 23.014], [9.349, 5.356, 20.387], [7.68, 3.139, 24.532], [8.175, 2.182, 16.848], [0.802, 1.454, 20.806], [6.48, 4.93, 16.022], [0.807, 5.319, 17.049], [9.431, 4.289, 24.109], [8.024, 8.614, 13.306], [5.932, 5.29, 20.416], [2.427, 0.293, 22.524], [9.352, 0.374, 20.439], [2.578, 1.459, 18.912], [7.687, 3.111, 18.552], [2.431, 4.288, 24.109], [2.536, 0.091, 20.351], [5.932, 2.821, 22.714], [0.83, 7.947, 19.19], [4.181, 5.58, 24.475], [0.679, 1.703, 23.007], [4.195, 8.388, 24.536], [4.08, 7.87, 19.053], [0.752, 6.688, 20.915], [5.934, 4.29, 24.103], [7.688, 8.389, 24.534], [5.939, 8.073, 22.712], [2.655, 4.679, 16.524], [9.456, 7.011, 19.181], [9.432, 5.549, 22.528], [2.398, 5.278, 20.399], [6.032, 1.623, 18.906], [9.442, 9.541, 24.105], [9.442, 8.071, 22.72], [7.712, 4.142, 20.482], [9.834, 2.52, 14.502], [2.468, 9.173, 18.895], [0.693, 8.386, 24.541], [4.086, 5.981, 17.136], [4.28, 2.771, 19.017], [0.859, 2.588, 18.988], [7.684, 1.705, 23.003], [5.942, 9.538, 24.104], [7.646, 6.7, 20.887], [2.394, 6.66, 18.97], [5.936, 0.296, 22.522], [7.68, 5.582, 24.481], [7.688, 6.956, 23.008], [4.185, 0.33, 24.477], [2.43, 2.817, 22.724], [9.437, 0.296, 22.517], [2.425, 5.545, 22.526], [5.138, 8.459, 17.486], [3.213, 9.047, 15.26], [4.158, 6.648, 20.845], [7.73, 9.54, 19.761], [0.683, 5.578, 24.486], [2.44, 9.538, 24.109], [7.633, 1.323, 21.009], [9.431, 2.823, 22.715], [5.87, 4.126, 18.681], [9.58, 1.368, 15.903], [5.038, 9.142, 15.737], [5.932, 6.532, 16.799], [8.952, 4.729, 18.251], [9.71, 6.343, 17.043], [5.984, 6.797, 19.016], [4.477, 9.42, 20.323], [4.14, 4.112, 20.547], [4.947, 0.388, 16.66], [0.169, 7.927, 17.284], [2.182, 10.231, 14.356], [5.948, 4.477, 14.147], [6.215, 2.605, 14.796], [7.222, 5.297, 13.32], [3.354, 1.224, 14.295], [4.009, 2.998, 16.742], [4.734, 1.74, 15.512], [5.747, 7.45, 15.24], [0.375, 1.918, 17.186], [7.673, 7.75, 19.199], [9.712, 6.406, 15.157], [8.497, 10.425, 15.228], [1.716, 3.66, 15.019], [7.808, 7.166, 17.31], [0.389, 9.557, 20.27]]}, "structure_after_r2SCAN": {"cell_angstrom": [10.5, 10.5, 30.0], "elements": "Si O Si O O O O O O Si O O Si O O O Si O O O Si O O O Si O O O O O Si O Si Si Si Si Si Si O O O O O Si Si O O O Si O O Si O Si Si O O Si O Si O O O O Si O O O O O Si O O O O Hf O O O O Hf O O Hf O Hf Hf O O O O O Hf O Hf O Hf O Hf Hf Hf O Hf O Hf O Hf O Hf O O Hf O O Hf O Hf O O O O O O Hf Hf Hf Hf O O O O Hf O O O O O O O O O Hf O O O Ta Ga Ta O Ta O O O O O Ta Ta O O O O Ta O O Ga O O O O O", "tags": "11010110011110111000000011111010111100011100100100101001100110111001000112222112122212121111211211121212221122211211221112111221122222221111221211111111111111111111111111", "positions_angstrom": [[0.948, 2.965, 13.856], [7.889, 0.346, 12.719], [9.562, 9.841, 6.746], [10.07, 9.201, 11.719], [8.583, 8.67, 6.138], [1.483, 2.151, 12.554], [3.522, 2.223, 10.841], [3.155, 3.699, 8.301], [9.185, 4.072, 6.042], [3.217, 5.504, 13.209], [1.944, 10.249, 10.446], [1.95, 8.979, 12.751], [7.226, 7.974, 10.012], [2.905, 9.26, 8.034], [3.997, 8.437, 10.279], [5.887, 3.233, 10.266], [2.638, 8.988, 9.604], [1.441, 1.63, 7.737], [7.373, 2.01, 6.221], [2.531, 6.176, 7.751], [7.741, 3.559, 6.672], [5.068, 5.57, 8.031], [2.299, 7.861, 5.811], [6.284, 1.317, 8.492], [1.124, 9.123, 11.346], [1.31, 3.139, 10.062], [8.54, 7.338, 10.72], [5.003, 3.035, 12.795], [7.156, 9.513, 10.51], [8.574, 0.166, 7.763], [7.708, 9.754, 13.906], [7.752, 3.458, 8.328], [4.44, 6.975, 10.852], [7.014, 2.482, 9.385], [5.033, 2.355, 11.352], [7.216, 0.436, 11.258], [7.122, 0.737, 7.236], [2.515, 6.272, 6.134], [0.587, 4.054, 7.757], [4.046, 6.663, 12.403], [5.664, 0.874, 11.454], [3.657, 5.766, 10.093], [2.121, 0.061, 5.833], [1.067, 1.28, 6.168], [0.281, 5.784, 13.788], [4.037, 5.784, 5.657], [10.129, 0.573, 5.834], [1.479, 7.954, 10.225], [3.575, 5.255, 8.586], [0.416, 9.106, 7.258], [4.211, 4.939, 14.41], [7.108, 8.424, 6.837], [10.648, 4.26, 13.306], [5.492, 5.781, 6.471], [1.964, 9.177, 6.708], [6.179, 9.883, 14.511], [6.023, 7.033, 10.562], [1.657, 3.068, 8.473], [7.347, 8.009, 8.397], [2.232, 3.003, 11.392], [10.164, 6.797, 12.721], [6.373, 9.893, 6.678], [1.885, 6.125, 13.957], [2.666, 4.393, 12.15], [9.153, 7.882, 12.108], [0.985, 2.749, 5.459], [1.237, 5.369, 5.586], [7.956, 1.626, 10.412], [6.233, 7.219, 6.205], [6.572, 4.59, 6.145], [0.334, 4.105, 6.156], [9.812, 1.165, 19.16], [0.951, -0.55, 15.406], [2.896, 7.257, 22.686], [1.134, 2.323, 24.501], [4.645, 6.143, 22.972], [6.391, 4.736, 22.486], [2.945, 3.274, 18.491], [4.67, 0.663, 20.766], [8.15, -0.484, 24.437], [6.451, -0.493, 20.343], [4.641, 2.327, 24.499], [1.14, -0.486, 24.443], [4.639, 0.892, 22.974], [1.016, 3.447, 20.214], [1.145, 6.14, 22.979], [9.797, 4.593, 20.342], [8.137, 2.326, 24.496], [8.572, 1.621, 16.794], [1.25, 0.696, 20.768], [6.805, 4.537, 15.852], [1.226, 4.732, 17.052], [9.888, 3.476, 24.074], [8.033, 8.321, 13.191], [6.364, 4.524, 20.352], [2.884, -0.52, 22.489], [9.809, -0.387, 20.406], [3.013, 0.736, 18.85], [8.119, 2.344, 18.577], [2.887, 3.475, 24.074], [2.99, -0.633, 20.316], [6.389, 2.008, 22.679], [1.284, 7.214, 19.196], [4.638, 4.767, 24.44], [1.135, 0.89, 22.972], [4.652, 7.575, 24.5], [4.518, 7.127, 19.042], [1.195, 5.901, 20.888], [6.39, 3.477, 24.068], [8.145, 7.576, 24.498], [6.396, 7.26, 22.677], [3.102, 4.162, 16.499], [9.9, 6.291, 19.191], [9.888, 4.736, 22.493], [2.85, 4.506, 20.353], [6.505, 0.897, 18.899], [9.898, 8.728, 24.07], [9.899, 7.258, 22.685], [8.149, 3.384, 20.47], [10.267, 2.006, 14.458], [2.92, 8.437, 18.894], [1.15, 7.573, 24.506], [4.524, 5.526, 17.135], [4.733, 2.026, 18.874], [1.311, 1.866, 18.922], [8.141, 0.892, 22.968], [6.398, 8.725, 24.069], [8.08, 5.929, 20.853], [2.83, 5.915, 18.961], [6.393, -0.517, 22.486], [8.136, 4.768, 24.446], [8.145, 6.143, 22.973], [4.642, -0.484, 24.442], [2.886, 2.004, 22.689], [9.894, -0.517, 22.482], [2.882, 4.732, 22.49], [5.624, 7.98, 17.602], [3.583, 8.474, 15.328], [4.615, 5.858, 20.809], [8.179, 8.796, 19.759], [1.139, 4.765, 24.451], [2.897, 8.725, 24.074], [8.091, 0.568, 20.967], [9.888, 2.01, 22.68], [6.323, 3.396, 18.594], [9.985, 0.843, 15.835], [5.364, 8.743, 15.902], [6.378, 6.101, 16.737], [9.374, 4.036, 18.266], [10.118, 5.703, 17.069], [6.42, 6.084, 18.975], [4.92, 8.653, 20.35], [4.598, 3.324, 20.45], [5.168, -0.011, 16.728], [0.573, 7.297, 17.318], [2.458, 9.594, 14.444], [6.078, 4.028, 14.081], [6.522, 2.178, 14.709], [7.226, 4.758, 13.03], [3.525, 0.642, 14.314], [4.397, 2.492, 16.537], [5.088, 1.153, 15.319], [6.196, 7.176, 15.272], [0.811, 1.462, 17.063], [8.109, 7.019, 19.228], [9.974, 5.878, 15.198], [8.78, 10.015, 15.084], [2.076, 3.306, 14.946], [8.234, 6.573, 17.33], [0.842, 8.796, 20.288]]}, "run_times": ["melt and quench of 2 cells with the learned potential PET-MAD, 64 runs (170 atoms): 2,412 to 5,219 s each on 4 vCPUs (AMD EPYC, Intel Xeon).", "r²SCAN relaxation, 128 runs (170 atoms): 120 to 754 s each on 16 vCPUs (AMD EPYC, Intel Xeon).", "HSE06 single point, 4 runs (170 atoms): 473 to 785 s each on 16 vCPUs (AMD EPYC, Intel Xeon)."]}